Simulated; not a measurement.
{"formula": "Sc2Pd3Zn4", "space_group": "C2/m", "property": "relaxed structure and formation energy", "method": {"name": "r²SCAN", "program": "dft", "known_error": "On alloys and other crystals with few anions or none in our tests, it missed measured formation enthalpies by 0.05 eV per atom and volumes by 1.5% on average. Its competing phases and elements may have used any of our builds. Put on one zero, their energies agreed within 0.13 meV per atom in nine of ten, but about one magnetic run in fifty ended in another state."}, "notes": ["A learned potential took the relaxation's first steps, and DFT finished it. No distortion of lower symmetry was looked for, except any that an order of spins or orbitals brings, so the crystal may be unstable against one.", "The hull is built from a list of measured and predicted phases of these elements, in the same method. Most of those were relaxed by a learned potential and then loosely by DFT, which in a few left the potential's cell as it was.", "In our tests the cohesive energies of 22 transition metals missed by 0.4 eV per atom on average, and a compound carries its elements' errors in proportion.", "The states at the Fermi level are averaged over about 0.1 eV.", "A label such as Pd1 counts that element's sites, in the structure's order.", "The formation energy is relative to hcp Sc (ferromagnetic in r²SCAN, unlike the real metal; the moments lower that metal by about 40 meV per Sc atom), fcc Pd (ferromagnetic in r²SCAN, unlike the real metal; the moments lower that metal by about 10 meV per Pd atom) and hcp Zn.", "Our list of phases has no other structure of this formula, so none was compared."], "structure": {"cell": {"a": 8.84, "b": 3.945, "c": 8.423, "beta": 107.65}, "sites": [["Sc", "4i", 0.3284, 0, 0.7675], ["Pd", "2a", 0, 0, 0], ["Pd", "4i", 0.333, 0, 0.4292], ["Zn", "4i", 0.0092, 0, 0.3501], ["Zn", "4i", 0.3358, 0, 0.1067]], "relaxed_in": "r²SCAN", "before_relaxation": {"source": "a calculated one from the Alexandria database", "space_group": "C2/m", "cell": {"a": 8.932, "b": 4.004, "c": 8.471, "beta": 107.92}, "sites": [["Sc", "4i", 0.3291, 0, 0.7676], ["Pd", "2a", 0, 0, 0], ["Pd", "4i", 0.3323, 0, 0.4292], ["Zn", "4i", 0.0092, 0, 0.3489], ["Zn", "4i", 0.3351, 0, 0.107]]}}, "values": {"formation_energy_eV_per_atom": -0.613, "energy_above_hull_meV_per_atom": 30, "cohesive_energy_eV_per_atom": 3.53, "band_gap_eV": 0.0, "states_at_fermi_level_per_eV_per_atom": 0.29, "unenhanced_sommerfeld_coefficient_mJ_per_K2_per_mol_of_atoms": 0.69, "density_g_per_cm3": 7.96, "volume_Å3_per_atom": 15.55, "magnetic_order": "none", "dimensions_of_bonding": 3, "is_polar": false, "nearest_neighbours_Å": {"Zn–Zn": 2.58, "Sc–Pd": 2.69, "Pd–Zn": 2.72}, "neighbours": {"Sc": "5 Pd (2 at 2.69, 1 at 2.86 and 2 at 2.87 Å) and 7 Zn at 2.79 to 2.85 Å [cuboctahedron]", "Pd1": "8 Zn (4 at 2.76, 2 at 2.83 and 2 at 2.93 Å) and 4 Sc at 2.87 Å [cuboctahedron]", "Pd2": "3 Sc (2 at 2.69 and 1 at 2.86 Å), 6 Zn (3 at 2.72, 1 at 2.73 and 2 at 2.78 Å) and 3 Pd (1 at 2.83 and 2 at 2.92 Å) [cuboctahedron]", "Zn1": "3 Zn (1 at 2.58 and 2 at 2.92 Å), 6 Pd at 2.72 to 2.93 Å and 3 Sc (2 at 2.79 and 1 at 2.85 Å) [cuboctahedron]", "Zn2": "4 Pd (1 at 2.72, 2 at 2.76 and 1 at 2.83 Å), 4 Zn (2 at 2.79 and 2 at 2.92 Å) and 4 Sc (1 at 2.83 and 3 at 2.84 Å) [cuboctahedron]"}, "shortest_distances_of_other_pairs_Å": {"Sc–Sc": 3.95}, "lowest_mixture_of_other_formulas": [{"formula": "ScPdZn", "space_group": "Cmcm", "share_of_atoms": 0.667, "formation_energy_eV_per_atom": -0.739, "structure_is_from": "the Materials Project"}, {"formula": "PdZn3", "space_group": "I4/mmm", "share_of_atoms": 0.222, "formation_energy_eV_per_atom": -0.376, "structure_is_from": "the Materials Project"}, {"formula": "PdZn", "space_group": "P4/mmm", "share_of_atoms": 0.111, "formation_energy_eV_per_atom": -0.596, "structure_is_from": "the Materials Project"}], "energy_above_that_mixture_meV_per_atom": 30}, "notes_on_the_results": {"notes": ["No lower state came from starting with parallel or opposed spins."]}, "run_times": {"relaxation_and_ground_state": ["The learned potential PET-MAD, first guess at the structure, which DFT may not use (9 atoms): 25 s on 4 vCPUs (AMD EPYC).", "r²SCAN single point, 3 runs (9 atoms): from 12 s (72 k-points, spin-polarised) to 19 s (240 k-points, light settings) on 4 vCPUs (AMD EPYC), summing to 43 s.", "r²SCAN single point, 9 runs: from 7 s (9 atoms, 240 k-points, spin-polarised, light settings) to 28 s (18 atoms, 144 k-points, spin-polarised, light settings) on 16 vCPUs (AMD EPYC), summing to 1.9 min.", "r²SCAN relaxation (9 atoms, 288 k-points, 6 steps): 14 s on 16 vCPUs (AMD EPYC).", "r²SCAN single point with band energies (9 atoms, 320 k-points, bands at 432 k-points): 13 s on 16 vCPUs (AMD EPYC).", "Together these used 43 vCPU-minutes."]}}